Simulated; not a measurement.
{"formula": "Y2CuSi3", "space_group": "Imm2", "property": "relaxed structure and formation energy", "method": {"name": "r²SCAN", "program": "dft", "known_error": "On alloys and other crystals with few anions or none in our tests, it missed measured formation enthalpies by 0.05 eV per atom and volumes by 1.5% on average. Its competing phases and elements may have used any of our builds. Put on one zero, their energies agreed within 0.13 meV per atom in nine of ten, but about one magnetic run in fifty ended in another state."}, "notes": ["A learned potential took the relaxation's first steps, and DFT finished it. No distortion of lower symmetry was looked for, except any that an order of spins or orbitals brings, so the crystal may be unstable against one.", "The hull is built from a list of measured and predicted phases of these elements, in the same method. Most of those were relaxed by a learned potential and then loosely by DFT, which in a few left the potential's cell as it was.", "In our tests the cohesive energies of 22 transition metals missed by 0.4 eV per atom on average, and a compound carries its elements' errors in proportion.", "The states at the Fermi level are averaged over about 0.1 eV.", "A label such as Y1 counts that element's sites, in the structure's order.", "The formation energy is relative to hcp Y (ferromagnetic in r²SCAN, unlike the real metal; the moments lower that metal by about 40 meV per Y atom), fcc Cu and diamond Si."], "structure": {"cell": {"a": 3.98, "b": 4.073, "c": 13.802}, "sites": [["Y", "2a", 0, 0, 0], ["Y", "2b", 0, 0.5, 0.2556], ["Cu", "2a", 0, 0, 0.5895], ["Si", "2a", 0, 0, 0.4261], ["Si", "2b", 0, 0.5, 0.6654], ["Si", "2b", 0, 0.5, 0.8335]], "relaxed_in": "r²SCAN", "before_relaxation": {"source": "a guess, made by putting other elements into another crystal's structure, and relaxing or resizing it with learned potentials", "space_group": "Imm2", "cell": {"a": 3.971, "b": 4.082, "c": 13.869}, "sites": [["Y", "2a", 0, 0, 0], ["Y", "2b", 0, 0.5, 0.2533], ["Cu", "2a", 0, 0, 0.5886], ["Si", "2a", 0, 0, 0.4248], ["Si", "2b", 0, 0.5, 0.6647], ["Si", "2b", 0, 0.5, 0.8329]]}}, "values": {"formation_energy_eV_per_atom": -0.769, "energy_above_hull_meV_per_atom": 31, "cohesive_energy_eV_per_atom": 5.13, "band_gap_eV": 0.0, "states_at_fermi_level_per_eV_per_atom": 0.32, "unenhanced_sommerfeld_coefficient_mJ_per_K2_per_mol_of_atoms": 0.76, "density_g_per_cm3": 4.83, "volume_Å3_per_atom": 18.64, "magnetic_order": "none", "dimensions_of_bonding": 3, "is_polar": true, "nearest_neighbours_Å": {"Cu–Si": 2.26, "Si–Si": 2.32, "Y–Si": 3.02, "Y–Cu": 3.04}, "neighbours": {"Y1": "8 Si (4 at 3.02, 2 at 3.03 and 2 at 3.07 Å) and 4 Cu at 3.10 Å", "Y2": "2 Cu at 3.04 Å and 10 Si (4 at 3.04 and 6 at 3.11 Å)", "Cu": "3 Si (1 at 2.26 and 2 at 2.29 Å) and 6 Y (2 at 3.04 and 4 at 3.10 Å)", "Si1": "1 Cu at 2.26 Å, 2 Si at 2.37 Å and 6 Y (4 at 3.02 and 2 at 3.11 Å)", "Si2": "2 Cu at 2.29 Å, 1 Si at 2.32 Å and 6 Y (2 at 3.03 and 4 at 3.11 Å)", "Si3": "3 Si (1 at 2.32 and 2 at 2.37 Å) and 6 Y (4 at 3.04 and 2 at 3.07 Å)"}, "shortest_distances_of_other_pairs_Å": {"Y–Y": 3.92, "Cu–Cu": 3.98}, "lowest_mixture_of_other_formulas": [{"formula": "Y3Cu2Si4", "space_group": "C2/m", "share_of_atoms": 0.75, "formation_energy_eV_per_atom": -0.794, "structure_is_from": "Alexandria"}, {"formula": "Y3Si5", "space_group": "P-62c", "share_of_atoms": 0.222, "formation_energy_eV_per_atom": -0.725, "structure_is_from": "our own calculations"}, {"formula": "Si", "share_of_atoms": 0.028}], "energy_above_that_mixture_meV_per_atom": -13}, "notes_on_the_results": {"notes": ["The crystal lies 31 meV per atom above another structure of this formula, one from OQMD in space group Fmmm. That structure has a formation energy of −0.800 eV per atom and 18.7 Å³ per atom, and is listed with 12 atoms in its primitive cell. On its own mesh of k-points, that structure's gap is zero in r²SCAN.", "The relaxed crystal is itself among the listed phases, one built by analogy with a form of Er₂CuSi₃.", "No lower state came from starting with parallel spins."]}, "run_times": {"relaxation_and_ground_state": ["The learned potential PET-MAD, first guess at the structure, which DFT may not use (6 atoms): 20 s on 4 vCPUs (AMD EPYC).", "r²SCAN single point, 5 runs (6 atoms): from 10 s (288 k-points, light settings) to 27 s (800 k-points) on 4 vCPUs (Intel Xeon), summing to 92 s.", "r²SCAN relaxation (6 atoms, 336 k-points, 5 steps): 25 s on 4 vCPUs (Intel Xeon).", "r²SCAN relaxation (6 atoms, 800 k-points, 4 steps): 7 s on 16 vCPUs (AMD EPYC).", "r²SCAN single point with band energies (6 atoms, 392 k-points, bands at 327 k-points): 15 s on 16 vCPUs (Intel Xeon).", "Together these used 15 vCPU-minutes."]}}